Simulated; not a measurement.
{"formula": "Sc4Sn3", "space_group": "I-43d", "property": "optical response and colour of a metal", "method": {"name": "r²SCAN", "program": "dft", "known_error": "In our tests on 21 metals, its reflectance near 633 nm missed the measured one by 4 percentage points in the median, but by 19 to 28 in copper, TiN and AuAl₂, and in an earlier test by 38 in VN."}, "notes": ["The spectrum is that of independent particles, without local fields or spin–orbit coupling. The free electrons' damping isn't calculated, but taken as 0.1 eV. The transitions between bands are smeared by 0.1 eV, and their lifetimes, which would smooth peaks and dips, are left out.", "A reflectance is a flat surface's at normal incidence, and the colour is that of its mirror reflection in daylight. They and ε are means over polarisations. The film is free-standing and has that mean ε, and the sunlight is AM1.5G. The sphere is far smaller than the wavelength, and a value for a range is a mean over photon energy. The dip is the lowest clear local minimum from 390 to 750 nm, and its place is only rough."], "caution": "Some of these results are doubtful; see the notes after them.", "structure": {"cell": {"a": 8.749}, "sites": [["Sc", "16c", 0.0735, 0.0735, 0.0735], ["Sn", "12a", 0.375, 0, 0.25]], "relaxed_in": "r²SCAN", "starting_structure": "a calculated one from the Alexandria database"}, "values": {"unscreened_plasma_energy_of_free_electrons_eV": null, "lowest_plasmon_eV": null, "interband_onset_eV": null, "reflectance_percent": {"450 nm": 45, "550 nm": 48, "633 nm": 53, "650 nm": 54}, "permittivity_at_633_nm": {"ε1": 0.2, "ε2": 20}, "dip_in_reflectance": {"wavelength_nm": 740, "reflectance_percent": 50}, "interband_ε2": {"0.5 eV": 26, "0.75 eV": 39, "1 eV": 40, "1.25 eV": 27, "1.5 eV": 23, "2 eV": 18, "3 eV": 12, "5 eV": 10}, "colour_CIELAB": {"L*": 75, "a*": 1, "b*": 4, "C*": 4}, "sunlight_absorbed_by_an_opaque_piece_percent": 48, "daylight_through_a_10_nm_film_percent": 27, "absorption_of_a_small_sphere_in_water_um2_per_um3": {"400 to 700 nm": 16, "700 to 1350 nm": 5.0}, "mean_interband_ε2_from_800_to_2500_nm": 33}, "ground_state": {"method": "r²SCAN", "program": "dft", "energy_above_hull_meV_per_atom": 13, "magnetic_order": "none"}, "notes_on_the_results": {"notes": ["In this method it is a semimetal, whose few free carriers depend on how the Fermi level is smeared. Their plasma energy comes out about 0.8 eV, which is too rough to count as a value, and the plasmon gets none either.", "Up to 8 eV, the mean ε₂ of the transitions between bands has local peaks of 50 at 0.9 eV and 11 at 5.1 eV. It is already over 1 at 0.3 eV, the lowest energy that is looked at, so no onset is given.", "Between 0.5 and 5 eV, a small sphere of it in water absorbs with its most prominent peak at 4.16 eV, where its cross-section for each volume is 48 μm² per μm³ and ε is −0.15 + 7.9i. The sphere's plasmon needs ε₁ near −3.5 and a small ε₂.", "The remaining notes are on the crystal's structure and ground state.", "The ground state's bands, in r²SCAN, touch or overlap only slightly, and that functional can close a real gap."]}, "run_times": {"this_property": ["r²SCAN single point with independent-particle optics (14 atoms, 6×6×6 k-mesh, 220 bands, k·p interpolation between the k-points): 2.1 min on 4 vCPUs (AMD EPYC)."]}}